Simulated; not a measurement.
{"formula": "ScZrTi2P2", "space_group": "I4mm", "property": "orbital make-up of the electronic states", "method": {"name": "r²SCAN, with Löwdin's projections of the states", "program": "our DFT code", "known_error": "In our tests on 61 crystals, our DFT code and VASP agreed within 0.05 eV on a centre and 1 point on a share nine times in ten, but another choice of orbitals often changes a share by 10 to 60% of itself, and typically moves a centre by 0.1 eV, or by 0.3 for an early metal's d and 0.7 for a metal's p."}, "notes": ["Our DFT code projects the states on free atoms' orbitals, made orthogonal by Löwdin's method, and our own script averages over energy, so counts and shares are approximate.", "A shell's centre is the mean energy of the middle 80% of its filled states, over all its element's atoms, and its marks are the means around their 10% and 90% points. Its count includes its share of the bonds, so a formally empty shell has one too.", "Energies are from the Fermi level, and states are counted down to −17 eV. A shell may have gaps between its marks, so its centre is a mean and needn't be a level. Weight in a distant band can pull a mark far out, and the centre too.", "Densities of states are of both spins, and are converged to about 5%, except beside narrow peaks and in dips. Those at the Fermi level are averaged over about 0.1 eV, so beside a steep edge they take in its tail.", "The rest of the states lies in shells that aren't named, such as most elements' outer s, or in no orbital, as between the atoms. Most metals' empty p shells aren't projected on, so their neighbours' counts and shares take in part of that weight.", "The d shell of Sc is wide enough to take in part of the neighbours' states, so its weight in the filled states and at the Fermi level can be too high."], "caution": "The crystal's structure or ground state is in some doubt; see the notes after the results.", "values": {"filled_shells": {"Sc 3d": {"electrons_per_atom": 2.0, "centre_eV": -1.93, "lower_mark_eV": -6.5, "upper_mark_eV": -0.3}, "Zr 4d": {"electrons_per_atom": 3.3, "centre_eV": -2.16, "lower_mark_eV": -6.6, "upper_mark_eV": -0.4}, "Ti 3d": {"electrons_per_atom": 3.0, "centre_eV": -1.57, "lower_mark_eV": -4.8, "upper_mark_eV": -0.3}, "P 3p": {"electrons_per_atom": 3.9, "centre_eV": -4.01, "lower_mark_eV": -5.4, "upper_mark_eV": -2.6}}, "states_at_the_fermi_level_per_eV_per_atom": 0.57, "mean_states_per_eV_per_atom_in_ranges_from_the_fermi_level": {"−1.5 to 0 eV": 0.83, "−0.3 to 0 eV": 0.7, "0 to 0.3 eV": 0.45, "0 to 1.5 eV": 0.54}, "shares_at_the_fermi_level_percent": {"Ti 3d": 56, "Zr 4d": 20, "Sc 3d": 13, "P 3p": 3, "the rest": 7}, "states_at_the_fermi_level_per_eV_per_atom_of_its_element": {"Sc 3d": 0.44, "Zr 4d": 0.7, "Ti 3d": 0.96, "P 3p": 0.055}}, "structure": {"cell": {"a": 3.711, "c": 14.422}, "sites": [["Sc", "2a", 0, 0, 0], ["Zr", "2a", 0, 0, 0.3577], ["Ti", "4b", 0, 0.5, 0.1794], ["P", "2a", 0, 0, 0.5496], ["P", "2a", 0, 0, 0.8089]], "relaxed_in": "r²SCAN", "starting_structure": "a calculated one from the Open Quantum Materials Database"}, "ground_state": {"method": "r²SCAN", "program": "our DFT code", "energy_above_hull_meV_per_atom": 8, "magnetic_order": "antiferromagnetic", "kind_of_order_is_decided_in_this_method": false}, "notes_on_the_results": {"notes": ["Within 1.5 eV of the Fermi level the density of states, per eV and atom and averaged over about 0.1 eV, is highest (1.15) at −0.85 eV. It stays above half of that from −1.23 to −0.03 eV. Within 1.5 eV of the Fermi level it is lowest (0.40) at +0.90 eV.", "The remaining notes are on the crystal's structure and ground state.", "The magnetic order is undecided, since the lowest states are too close to rank with confidence. Only some starts reach its moments, and DFT often gives such a metal moments that the real one lacks, so this one's may not be real.", "In its magnetic order, a distortion shifts atoms by up to 0.01 Å, which is averaged out in the structure that is given."]}, "run_times": {"this_property": ["Our DFT code, r²SCAN single point with density of states (12 atoms, 500 k-points, 2,916-point k-mesh for the density of states, spin-polarised): 5.7 min on 16 vCPUs (AMD EPYC)."]}}